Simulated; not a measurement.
{"formula": "LiTl2MoF6", "space_group": "Fm-3m", "property": "band gap", "method": {"name": "HSE06, without phonons or spin–orbit coupling", "program": "dft", "known_error": "In our one test on a magnet of a 4d or 5d metal HSE06's gap was about 2 eV wider than the measured one, and in 44 magnetic insulators of 3d metals it missed by 0.7 eV on average."}, "notes": ["Spin–orbit coupling, which is left out, may narrow this gap.", "In our tests on 202 insulators with thallium, it took 0.15 eV off the gap in the median, and up to 1.0.", "Excitations within a partly filled d shell can absorb light far below this gap.", "An atomic sphere holds only a third to three quarters of a 4d or 5d ion's spin.", "The remaining notes are on the crystal's structure and ground state.", "The gap in r²SCAN+U may be too narrow, but a U on Mo or W can also open a gap in a crystal that is really a metal.", "r²SCAN+U can choose the wrong magnetic order, or give one to a crystal that really has none."], "caution": "The crystal's structure or ground state is in some doubt; see the notes after the results.", "structure": {"cell": {"a": 8.361}, "sites": [["Li", "4a", 0, 0, 0], ["Tl", "8c", 0.25, 0.25, 0.25], ["Mo", "4b", 0.5, 0.5, 0.5], ["F", "24e", 0.2518, 0, 0]], "relaxed_in": "r²SCAN+U (U = 2.7 eV on Mo)", "starting_structure": "a calculated one from the Alexandria database"}, "values": {"band_gap_eV": 3.46, "gap_type": "direct", "valence_top_at": "X", "conduction_bottom_at": "X", "least_direct_gap_eV": 3.46, "band_gap_with_spin_orbit_eV": null, "sizes_of_the_largest_moments_within_atomic_spheres_μB": {"Mo": 1.75}}, "ground_state": {"method": "r²SCAN+U", "program": "dft", "energy_above_hull_meV_per_atom": 0, "band_gap_eV": 3.5, "band_gap_with_spin_orbit_eV": 3.26, "magnetic_order": "ferromagnetic", "kind_of_order_is_decided_in_this_method": false}, "notes_on_the_results": {"notes": ["Both edges belong to the majority spin.", "HSE06 with spin–orbit coupling isn't set up here for magnets. The change that the coupling makes in r²SCAN+U would leave a gap of 3.21 eV, but what it does to this partly filled shell there needn't hold in HSE06.", "The remaining notes are on the crystal's structure and ground state.", "The magnetic order is undecided, since the lowest states are too close to rank with confidence.", "The gap depends on the order: in r²SCAN+U and on the same k-points, another state, with opposed spins and no net moment, has a gap that is 0.06 eV wider."]}, "run_times": {"this_property": ["HSE06 single point, 2 runs (10 atoms, 4×4×4 k-mesh, spin-polarised): 14 to 15 s each on 16 vCPUs (AMD EPYC).", "PBEsol+U single point (10 atoms, 16 k-points, spin-polarised): 3 s on 4 vCPUs (AMD EPYC).", "Together these used 7.9 vCPU-minutes."]}}